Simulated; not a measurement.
{"formula": "Ag2Au2Sn", "space_group": "P4/mbm", "property": "band gap", "method": {"name": "HSE06, without phonons or spin–orbit coupling", "program": "dft", "known_error": "In our tests HSE06 closed several narrow gaps, of up to 0.3 eV, and an optical one of 0.75 eV. A zero can also be false where the real crystal has a lower symmetry."}, "structure": {"cell": {"a": 7.442, "c": 3.532}, "sites": [["Ag", "4g", 0.1566, 0.6566, 0], ["Au", "4h", 0.3603, 0.8603, 0.5], ["Sn", "2b", 0, 0, 0.5]], "relaxed_in": "r²SCAN", "starting_structure": "a calculated one from the Alexandria database"}, "values": {"band_gap_eV": 0.0, "band_gap_with_spin_orbit_eV": null}, "ground_state": {"method": "r²SCAN", "program": "dft", "energy_above_hull_meV_per_atom": 90, "band_gap_eV": 0.0, "band_gap_with_spin_orbit_eV": 0.0, "magnetic_order": "none"}, "notes_on_the_results": {"notes": ["HSE06 with spin–orbit coupling wasn't run, since so plain a metal would have no gap with it either."]}, "run_times": {"this_property": ["HSE06 single point with band energies (10 atoms, 108 k-points, bands at 10 k-points): 78 s on 16 vCPUs (Intel Xeon)."]}}